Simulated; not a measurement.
{"step": "AlHF2* → AlF2* + H*", "face": "Pt(111)", "about": "Part of a network of reactions for the thermal atomic layer deposition of Pt on itself. The slab was cut from the crystal at rev-vdW-DF2's lattice (a = 3.954 Å), and is 6.8 Å thick, with its lowest 50% of atoms held. In rev-vdW-DF2's tests of this slab with Cl, CO and an adatom, a finer k-mesh than the energies' moved an energy of adsorption by up to 0.02 eV (1.5%), a wider cell (where the site was the same) by 0.03 eV (1.7%), and more held layers by 0.04 eV (2.7%), where the percentages are of those energies' mean size.", "method": "Plane-wave PAW DFT in our DFT code. rev-vdW-DF2 made the structures and vibrations, from starts that learned potentials proposed, and r²SCAN+rVV10, optB88-vdW and RPBE are single points on those structures. optB88-vdW is close kin to rev-vdW-DF2, so their agreement shows little, and RPBE has no dispersion, so it binds large fragments too weakly. A star marks what is adsorbed. Each fragment is alone in its cell on a clean face, where a film that grows is crowded and rough. Energies are electronic, with no zero-point energy unless they say so. The slab is Pt76, with its lowest 38 atoms held, in a cell of 1.29 nm² by 22.5 Å, with a dipole correction. Its k-mesh is 2×2 shifted for structures and 3×3 shifted for energies, which are extrapolated from a Gaussian smearing of 0.2 eV. Each energy had a search for lower electronic states. rev-vdW-DF2's also tested for a magnet, and the other methods have spin only where it found one. Wavenumbers are with the slab held still, so by the reduced mass the stretch of a bond to one of its atoms is too low, by up to about half where that atom is much the lighter. Reactants and products are each at their lowest found, and apart, from runs that aren't among those timed here. Free molecules and solids were relaxed in rev-vdW-DF2 too, in cells and meshes of their own, and each method has one cutoff for them and the slab. Atoms count as bonded within 1.22 times the sum of their covalent radii plus 0.1 Å, and hollows of different stacking aren't told apart.", "search": "The learned potential PET-MAD began 18 scans and 40 guesses with the bonds half made, and refined the lowest, which it also tried at 24 other places. Another learned potential climbed from 32 copies of the lowest tops. DFT tried 1 of the lowest paths, and a lower one may exist. Moves between sites and conformers are taken to be faster than the step. One calculator jumped between all these structures, which is the likely cause of any warning on its trajectory's energy.", "known_errors": ["Against 15 barriers of small molecules on Ru, Rh, Ir and NiAl, derived from measurements (three are those of functionals that match molecular beams, one of them RPBE), the mean absolute error was 0.41 eV (46% of the mean size) in rev-vdW-DF2, 0.50 (55%) in r²SCAN+rVV10, 0.35 (39%) in optB88-vdW and 0.16 (18%) in RPBE. On average rev-vdW-DF2 put the 7 from the gas 0.56 eV (77%) too low, the 5 splittings on the surface 0.29 eV (31%) too low and the 3 recombinations 0.28 eV (22%) too high. In rev-vdW-DF2, 29 differences between them of over 0.2 eV (0.87 on average) were 58% off, and 86% had the right sign. So rev-vdW-DF2 missed our pass mark (0.2 eV and 25%, with differences under 50% off and 85% right in sign). RPBE met it. Trends between faces are barely tested. No measured case had a halogen, a precursor or a large ligand, or was on Mo or a silicide.", "In all 26 whole reactions that were checked against tabulated enthalpies (of metal halides, carbonyls and RuO₄), all four methods put the way from the gaseous precursor to the film too far uphill, by a mean 1.6 to 1.9 eV a molecule (47% to 57% of the mean size). Their spread doesn't show this error, and how it's shared among the steps is unknown.", "A random 162 steps were searched again on PET-MAD alone, about three times as hard and from another seed. In rev-vdW-DF2 its top was over 0.1 eV lower (about 14% of a typical barrier) in 24, and that much higher in 11. Only 10 of the lower ones were converged saddles that lead to the products, and those were at most 0.5 eV lower.", "As a test of the program alone, VASP made r²SCAN+rVV10 single points on the same structures for 1099 steps of smaller fragments without spin. Its barriers differed from our DFT code's by a mean 0.004 eV (0.6% of their mean size), and by at most 0.03."], "outcome": "The top is a saddle that was converged on DFT's forces, with a negative curvature along its mode. DFT relaxations from its two sides gave the structures before and after it. Those could stop at 0.05 eV/Å, so either may be a shelf and no true minimum. The saddle's mode hardly changes the reacting Al–H distance, so it's mainly another motion, such as a turn, a slide or an approach to the slab.", "top_above_the_reactants_eV": {"rev-vdW-DF2": 0.0, "r²SCAN+rVV10": 0.01, "optB88-vdW": 0.01, "RPBE": -0.01, "range": "0.02 eV, of values near zero (0.01 eV without RPBE)"}, "top_above_the_free_molecule_eV": {"rev-vdW-DF2": -0.9, "r²SCAN+rVV10": -1.25, "optB88-vdW": -0.96, "RPBE": -0.26, "range": "0.99 eV, 118% of their mean size (0.35 eV without RPBE)", "signs": "agree"}, "reaction_energy_eV": {"rev-vdW-DF2": -1.68, "r²SCAN+rVV10": -1.82, "optB88-vdW": -1.56, "RPBE": -1.72, "range": "0.26 eV, 15% of their mean size (0.26 eV without RPBE)", "signs": "agree"}, "rates": {"about": "By transition-state theory, at kT/h over the highest in free energy of the top and the two sides, with no tunnelling, diffusion or count of equivalent paths. Where two fragments meet, a constant is per site, and is to be multiplied by both coverages. The adsorbate's atoms vibrate harmonically on a rigid slab, with imaginary modes and those under 50 cm⁻¹ raised to that, which understates the entropy of what is loosely bound.", "°C": [200, 300, 400], "forward": {"rev-vdW-DF2_zero_point_change_to_the_top_eV": -0.01, "rev-vdW-DF2_prefactor_over_the_top_at_300_°C_per_s": "3.7e+12", "log10_rate_constant_per_s": {"rev-vdW-DF2": [12.6, 12.6, 12.7], "r²SCAN+rVV10": [12.5, 12.6, 12.6], "optB88-vdW": [12.6, 12.6, 12.6], "RPBE": [12.8, 12.8, 12.8], "range": [0.3, 0.2, 0.2], "range_without_RPBE": [0.1, 0.0, 0.1]}}, "backward": {"rev-vdW-DF2_zero_point_change_to_the_top_eV": 0.01, "rev-vdW-DF2_prefactor_over_the_top_at_300_°C_per_s": "1.0e+13", "log10_rate_constant_per_s": {"rev-vdW-DF2": [-5.0, -1.9, 0.4], "r²SCAN+rVV10": [-6.6, -3.1, -0.7], "optB88-vdW": [-3.8, -0.9, 1.2], "RPBE": [-5.3, -2.1, 0.2], "range": [2.8, 2.2, 1.9], "range_without_RPBE": [2.8, 2.2, 1.9]}}, "from_the_gas": {"about": "Of an ideal gas that is trapped at every collision, and then either leaves or takes this step, on 15 sites a nm².", "collisions_per_site_and_s_at_10_Pa": [9900.0, 9000.0, 8300.0], "log10_chance_per_collision": {"rev-vdW-DF2": [0.0, 0.0, 0.0], "r²SCAN+rVV10": [0.0, 0.0, 0.0], "optB88-vdW": [0.0, 0.0, 0.0], "RPBE": [-0.9, -1.2, -1.4], "range": [0.9, 1.2, 1.4], "range_without_RPBE": [0.0, 0.0, 0.0]}}}, "in_rev-vdW-DF2": {"apart": {"AlHF2*": "Al to 3 Pt", "AlF2*": "Al to 2 Pt", "H*": "H to 3 Pt"}, "along_the_path": {"before": {"eV_against_the_top_on_the_structures_mesh": 0.0, "parting_Al1–H4_Å": 1.59, "bonded": "Al to 3 Pt"}, "top": {"eV_against_the_top_on_the_structures_mesh": 0.0, "parting_Al1–H4_Å": 1.6, "bonded": "Al to 3 Pt"}, "after": {"eV_against_the_top_on_the_structures_mesh": -1.59, "parting_Al1–H4_Å": 2.23, "bonded": "Al to 2 Pt; H to 1 Pt"}}, "at_the_top": {"bonds_to_the_slab_Å": {"Al1–Pt(s)": [2.57, 3.05, 3.06]}, "own_bonds_Å": {"Al1–F2": 1.7, "Al1–F3": 1.7, "Al1–H4": 1.6}, "bader_charge_e": 0.08, "bader_charges_e": {"Al1": 2.38, "F2": -0.84, "F3": -0.84, "H4": -0.62}, "work_function_eV": {"clean": 5.95, "with_it": 6.26}, "d_band_centre_of_the_bonded_atoms_when_clean_eV": -2.18, "largest_move_of_a_slab_atom_Å": 0.08, "wavenumbers_cm-1": "121i 40 60 63 90 156 237 439 552 662 742 1812", "structure_Å": "Al1 0.00 0.00 2.38; F2 1.10 -1.28 2.60; F3 0.80 1.49 2.59; H4 -1.45 -0.15 3.04; Pt(s) -1.13 -0.12 0.07; Pt(s) 1.46 -1.25 0.01; Pt(s) 1.13 1.58 0.01"}}, "notes": ["No barrier was sought between the gas and its adsorbed state."], "run_times": ["a search for a fragment's poses with the learned potential PET-MAD (80 atoms): 662 s on 16 vCPUs (AMD EPYC).", "a search for a step's saddles with the learned potential PET-MAD (80 atoms): 570 s on 16 vCPUs (AMD EPYC).", "rev-vdW-DF2 search for a saddle and its ends in our DFT code, with the learned potential PET-MAD choosing the steps, 2 runs (80 atoms): 202 to 1,196 s each on 16 vCPUs (AMD EPYC, Intel Xeon).", "rev-vdW-DF2 relaxation of a slab in our DFT code (76 atoms): 85 s on 16 vCPUs (Intel Xeon).", "rev-vdW-DF2 single point on a slab in our DFT code, with a search for lower electronic states, 3 runs (76 to 80 atoms): 46 to 482 s each on 16 vCPUs (AMD EPYC, Intel Xeon).", "r²SCAN+rVV10 single point on a slab in our DFT code, with a search for lower electronic states, 2 runs (76 to 80 atoms): 208 to 514 s each on 16 vCPUs (AMD EPYC, Intel Xeon).", "optB88-vdW single point on a slab in our DFT code, with a search for lower electronic states, 2 runs (76 to 80 atoms): 58 to 71 s each on 16 vCPUs (AMD EPYC).", "RPBE single point on a slab in our DFT code, with a search for lower electronic states, 2 runs (76 to 80 atoms): 71 to 78 s each on 16 vCPUs (AMD EPYC).", "searches for saddles and their ends with a learned potential, and not DFT (80 atoms): 10 s on one shared H100.", "rev-vdW-DF2 force constants of an adsorbate by finite differences in our DFT code (80 atoms): 922 s on 16 vCPUs (Intel Xeon)."]}